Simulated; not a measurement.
{"formula": "TiAl3", "space_group": "Pm-3m", "property": "pair of antisites", "of": {"defect": "Al and Ti on each other's sites", "charge": 0}, "method": {"name": "r²SCAN supercell, relaxed in a fixed cell", "program": "dft", "known_error": "It wasn't checked against measurement; in seven tests a larger cell changed it by up to 0.34 eV, and may change it by more where the two atoms aren't neighbours or leave their sites."}, "notes": ["Two nearby atoms of unlike elements, from among Al and Ti, were exchanged in a supercell of 48 atoms that repeats every 9.7 Å, and all atoms were relaxed in the fixed cell."], "caution": "The crystal's structure or ground state is in some doubt; see the notes after the results.", "structure": {"cell": {"a": 3.956}, "sites": [["Ti", "1a", 0, 0, 0], ["Al", "3c", 0, 0.5, 0.5]], "relaxed_in": "r²SCAN", "starting_structure": "a calculated one from the Materials Cloud three-dimensional crystals database, as copied in the data set Massive Atomic Diversity"}, "values": {"energy_to_exchange_two_nearby_atoms_eV": 1.45}, "ground_state": {"method": "r²SCAN", "program": "dft", "energy_above_hull_meV_per_atom": 33, "magnetic_order": "none"}, "notes_on_the_results": {"notes": ["The pair is Al–Ti (2.80 Å), whose exchange takes 1.45 eV.", "The mean distance to the atoms that were nearest to each site goes from 2.80 to 2.78 Å with Ti on Al's site (9 Al and 3 Ti, which end at 2.70 to 2.90 Å) and from 2.80 to 2.77 Å with Al on Ti's site (1 Ti and 11 Al).", "The final run's finer k-points raised the swap's energy by 0.09 eV, which is included. A learned potential (PET-OMat) gave DFT its first guess, and found no other low minimum by pushing the atoms around this pair, leaving aside any in which it goes back.", "The remaining notes are on the crystal's structure and ground state.", "The crystal lies 33 meV per atom above another structure of this formula, in space group I4/mmm."]}, "run_times": {"this_property": ["The learned potential PET-OMat, relaxations of a supercell with an antisite pair (48 atoms, 1 defect position): 16 s on 16 vCPUs (AMD EPYC).", "r²SCAN relaxation in a fixed cell, 2 runs (48 atoms, 3×3×3 k-mesh, 4 steps): 30 to 35 s each on 16 vCPUs (Intel Xeon).", "r²SCAN single point, 3 runs (48 atoms): from 35 s (3×3×3 k-mesh, spin-polarised) to 1.9 min (6×6×6 k-mesh) on 16 vCPUs (AMD EPYC), summing to 3.1 min.", "r²SCAN single point, 2 runs (4 atoms): 4 s (324 k-points) and 10 s (2,592 k-points) on 4 vCPUs (Intel Xeon).", "Together these used 73 vCPU-minutes.", "Its runs, timed or not, include those on the perfect crystal."]}}